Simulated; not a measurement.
{"formula": "NiAgIn4", "space_group": "P4/mmm", "property": "optical response and colour of a metal", "method": {"name": "r²SCAN", "program": "dft", "known_error": "In our tests on 21 metals, its reflectance near 633 nm missed the measured one by 4 percentage points in the median, but by 19 to 28 in copper, TiN and AuAl₂, and in an earlier test by 38 in VN."}, "notes": ["The spectrum is that of independent particles, without local fields or spin–orbit coupling. The free electrons' damping isn't calculated, but taken as 0.1 eV. The transitions between bands are smeared by 0.1 eV, and their lifetimes, which would smooth peaks and dips, are left out.", "A reflectance is a flat surface's at normal incidence, and the colour is that of its mirror reflection in daylight. They and ε are means over polarisations. The film is free-standing and has that mean ε, and the sunlight is AM1.5G. The sphere is far smaller than the wavelength, and a value for a range is a mean over photon energy. The dip is the lowest clear local minimum from 390 to 750 nm, and its place is only rough.", "The lowest plasmon is taken as the first energy at which ε₁ rises through zero with an ε₂ under 2, or under 5 if that zero is sharp. The strongest peak of energy loss can lie far higher. Over 8 eV ε₁ often grazes zero, so the plasmon can be many eV wide, and another zero could have counted. Its energy hasn't been tested against measurement."], "values": {"unscreened_plasma_energy_of_free_electrons_eV": 6.96, "least_unscreened_plasma_energy_over_polarisations_eV": 6.34, "polarisation_of_plasmon_and_onset": "across c", "lowest_plasmon_eV": 11.35, "interband_onset_eV": null, "reflectance_percent": {"450 nm": 75, "550 nm": 71, "633 nm": 60, "650 nm": 58}, "permittivity_at_633_nm": {"ε1": -0.76, "ε2": 29}, "dip_in_reflectance": {"wavelength_nm": 670, "reflectance_percent": 57}, "interband_ε2": {"0.5 eV": 73, "0.75 eV": 41, "1 eV": 21, "1.25 eV": 15, "1.5 eV": 15, "2 eV": 30, "3 eV": 9.1, "5 eV": 4.2}, "plasmonic_quality_−ε1/ε2_at_633_nm": 0.03, "colour_CIELAB": {"L*": 87, "a*": -5, "b*": -5, "C*": 7}, "sunlight_absorbed_by_an_opaque_piece_percent": 26, "daylight_through_a_10_nm_film_percent": 13, "width_of_hyperbolic_range_eV": 0.0, "absorption_of_a_small_sphere_in_water_um2_per_um3": {"400 to 700 nm": 10, "700 to 1350 nm": 4.9}, "mean_interband_ε2_from_800_to_2500_nm": 29}, "structure": {"cell": {"a": 4.442, "c": 6.573}, "sites": [["Ni", "1a", 0, 0, 0], ["Ag", "1d", 0.5, 0.5, 0.5], ["In", "4i", 0, 0.5, 0.2293]], "relaxed_in": "r²SCAN", "starting_structure": "a calculated one from the Alexandria database"}, "ground_state": {"method": "r²SCAN", "program": "dft", "energy_above_hull_meV_per_atom": 9, "magnetic_order": "none"}, "notes_on_the_results": {"notes": ["The free electrons' plasma energy is 6.96 eV (7.2 across c and 6.3 along c). The plasmon is given for light polarised across c, where the crystal conducts best. That polarisation's ε₁ first rises through zero at 1.91 eV, but with an ε₂ of 23 that is too damped to count as a plasmon. The lowest zero that is sharp, or has little loss, is the plasmon at 11.35 eV.", "Up to 8 eV, the mean ε₂ of the transitions between bands has a local peak of 32 at 2.1 eV. For light polarised across c, the ε₂ of the transitions between bands is already over 1 at 0.3 eV, the lowest energy that is looked at, so no onset is given. A clear window, in which it stays under 1 just above the plasmon, is looked for only where the plasmon lies under 5 eV.", "At 633 nm, by axis, ε is 0.21 + 25i across c and −2.7 + 36i along c. Depending on the polarisation, it reflects 57% across c and 64% along c, a contrast of 6 points by the unrounded values.", "Between 0.5 and 5 eV, a small sphere of it in water absorbs with its most prominent peak at 1.61 eV, where its cross-section for each volume is 9.6 μm² per μm³ and ε is −6.2 + 17i for the polarisation that absorbs most. By 5 eV that cross-section has risen further, to 126. The sphere's plasmon needs ε₁ near −3.5 and a small ε₂.", "From 1.92 eV to 1.97 eV, ε₁ is negative for one polarisation and positive for another. But to count as hyperbolic it has to be larger in size than ε₂ in both, and no such range is 0.05 eV wide. Within that stretch it comes nearest at 1.96 eV, where ε is 0.22 + 26i across c and −2.8 + 36i along c."]}, "run_times": {"this_property": ["r²SCAN single point with independent-particle optics (6 atoms, 490 k-points, 43 empty bands): 9.0 min on 4 vCPUs (AMD EPYC)."]}}